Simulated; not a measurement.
{"formula": "V2MoCr8", "space_group": "C2/m", "property": "magnetic moments under pressure", "method": {"name": "r²SCAN, from cells of slightly less and more volume with the shape and atoms relaxed, at 0 K", "program": "dft", "known_error": "In our tests of r²SCAN on three strongly magnetic metals, the net moment's fall with pressure was within 12% of the measured one in two of them, but three times too small in YFe₂, and in 29 crystals whose d ln m/d ln V was 1 or more, another meta-GGA found no magnetic order in half, and typically differed by a factor of two in the rest."}, "notes": ["r²SCAN can give V, Cr or Mn moments that are too large, or that the real metal lacks, and may then make it far too soft. In one test, on ten metals in which a third or more of the atoms were of those elements and had at least 1 μB, three bulk moduli were 24 to 43% below the measured ones, and the rest within 18%.", "The remaining notes are on the crystal's structure and ground state.", "r²SCAN puts the magnetic metals Cr, Fe and Co too low in energy beside many of their compounds, so one that has been made can seem unstable, most of all where that element is among its competing phases.", "r²SCAN can give a metal moments that are too large, or that the real one lacks, and can choose the wrong order."], "structure": {"cell": {"a": 15.218, "b": 2.956, "c": 6.694, "beta": 105.47}, "sites": [["V", "4i", 0.2726, 0, 0.362], ["Mo", "2a", 0, 0, 0], ["Cr", "4i", 0.0909, 0, 0.4574], ["Cr", "4i", 0.1828, 0, 0.9088], ["Cr", "4i", 0.3635, 0, 0.819], ["Cr", "4i", 0.455, 0, 0.2749]], "relaxed_in": "r²SCAN", "starting_structure": "a calculated one from the Alexandria database"}, "values": {"log_moment_slope_with_log_volume": 2.26, "hydrostatic_bulk_modulus_GPa": 119}, "ground_state": {"method": "r²SCAN", "program": "dft", "energy_above_hull_meV_per_atom": 86, "magnetic_order": "antiferromagnetic"}, "notes_on_the_results": {"notes": ["With 2% less and more volume (steps of 0.02 in ln V), and the shape and atoms relaxed, in the same magnetic order, the pressure changes by +2.45 and −2.29 GPa, which is a bulk modulus of 119 GPa. Each 1% of volume changes a by 0.35%, b by 0.32% and c by 0.33%, and the angles too.", "The integral of the spin density's size, which is 2.16 μB per atom, changes by −4.69% when squeezed and by +4.35% when stretched, so d ln m/d ln V is 2.26."]}, "run_times": {"this_property": ["r²SCAN relaxation in a fixed cell, 7 runs (22 atoms, 324 k-points, spin-polarised): from 76 s (2 steps) to 4.7 min (4 steps) on 16 vCPUs, summing to 18 min."]}}